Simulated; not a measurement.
{"material": "Cmcm SrSn(010) on Pm-3n Mo₃Ga(110)", "family": "joints between two conductors", "design": {"substrate": "Mo3Ga", "film": "SrSn", "fit": 1}, "method": "One abrupt interface between two stoichiometric slabs in vacuum, at 0 K, with the film strained to the substrate. Indices are on the axes of each space group's standard setting. Each crystal was relaxed beforehand in r²SCAN+rVV10 in VASP. The learned potential PET-MAD ranked its faces and endings, and with D3 chose the arrangement, and but for magnetic metals and some other magnets set the film's thinning and inner displacements and each slab's far face, which DFT holds as they are. r²SCAN+rVV10 in our DFT code (PAW, 480 eV, dipole correction) relaxed up to 6 Å on each side of the interface, and the same atoms of each slab alone, for up to three pairs of endings. The values are those of the pair with the highest work of separation less the cost of its two cuts, which is the potential's less what the bare slabs gain in DFT.", "check_against_measurements": {"summary": "The works were compared with published values for 30 pairs. The 6 pairs of solid elements, whose values rest on estimated surface energies, were 0.27 J/m² off (root mean square), but the 24 of a metal on a carbide, nitride or boride, mostly measured as liquid drops and then raised by 28% (the median by which the solid metals' calculated surface energies exceed their liquids' measured surface tensions), were 1.3 J/m² too high on average, and their differences hardly beat predicting none (1.15 against 1.26 J/m²). The work functions of 41 faces, nearly all of elements, were 0.31 eV off, and 0.11 eV too low on average. Works between other compounds, and the distance, are unchecked. About a fifth of the library was added after this comparison: most of its magnets, ordered alloys and semimetals, every crystal of over 24 atoms, and those with Pr, Nd or a noble gas.", "properties": {"work of separation": {"bar": "missed, with an error in a change of 1.18 J/m², against a bar of 0.45 and 1.44 for predicting no change", "least_change_taken_as_resolved": "1.45 J/m²"}, "contact potential": {"bar": "missed, with an error in a change of 0.41 eV, against a bar of 0.30 and 0.82 for predicting no change", "least_change_taken_as_resolved": "0.45 eV"}}}, "warnings": ["Nothing tests how far the two crystals would react in time, or whether this interface could be grown. Other faces, endings or oxygen contents can give very different values."], "caution": "Some of these results are doubtful; see the notes after them.", "substrate": {"formula": "Mo3Ga", "space_group": "Pm-3n", "lattice_lengths_A": [4.935, 4.935, 4.935], "face": "(110)", "cells_in_the_ending": 1, "outer_planes_before_relaxing": "Mo₂, Mo₂ at 0.9 Å, Mo₂ at 1.7 Å, Ga₂ at 2.6 Å", "on_the_relaxed_bare_face": "each element's outermost atom lies at a depth of 0.0 Å for Mo and 2.6 Å for Ga", "bare_work_function_eV": 3.93}, "film": {"formula": "SrSn", "space_group": "Cmcm", "lattice_lengths_A": [5.071, 12.067, 4.5], "face": "(010)", "cells_in_the_ending": 1, "outer_planes_before_relaxing": "Sr, Sn at 0.7 Å, Sn at 2.6 Å", "on_the_relaxed_bare_face": "each element's outermost atom lies at a depth of 0.0 Å for Sr and 0.6 Å for Sn", "note": "The lattice lengths are the unstrained crystal's, and the bare levels the strained film's.", "bare_work_function_eV": 2.15}, "fit": "3 cells of SrSn(010) on 2 of Mo₃Ga(110), with [100] along [001], in 68.9 Å² and 88 atoms; the film is strained by +3.4% and −2.7% in the plane and −0.1% along its normal", "values": {"work_of_separation_J_per_m2": 2.05, "shortest_distance_across_A": 2.76, "contact_potential_eV": -1.77}, "standard_errors": {}, "definitions": {"work_of_separation_J_per_m2": "The energy to part the interface into two relaxed slabs, with the film still strained.", "shortest_distance_across_A": "The shortest distance between an atom of the substrate and one of the film.", "contact_potential_eV": "The film's work function less the substrate's, on the bare faces that join."}, "search": ["the learned potential PET-MAD, with D3's dispersion, relaxed 30 placings of 3 pairs of endings, and has a work of separation of 2.04 J/m² for this one", "Mo₃Ga ends, before relaxing and in one cell of its face, in Mo₂, Mo₂ at 0.9 Å, Mo₂ at 1.7 Å, Ga₂ at 2.6 Å", "SrSn ends, before relaxing and in one cell of its face, in Sr, Sn at 0.7 Å, Sn at 2.6 Å"], "other_endings": ["in the same DFT with Mo₃Ga ending in Ga, Mo₂ at 0.9 Å, Mo₂ at 1.7 Å, Mo₂ at 2.6 Å (the cut goes through a plane of Ga₂, and leaves it partly filled, with Ga), which ranks 0.51 J/m² behind: contact potential −2.54 eV and work of separation 1.53 J/m², with a bare work function of 4.69 eV for Mo₃Ga and Sn–Ga nearest across (its joined cell's furthest atom, of Sn, moved 0.90 Å)", "in the same DFT with Mo₃Ga ending in Ga₂, Mo₂ at 0.9 Å, Mo₂ at 1.7 Å, Mo₂ at 2.6 Å, which ranks 0.84 J/m² behind: contact potential −2.47 eV and work of separation 1.24 J/m², with a bare work function of 4.62 eV for Mo₃Ga and Sn–Ga nearest across (its joined cell's furthest atom, of Sn, moved 1.00 Å)"], "bonding": "shortest distance across 2.76 Å (Sn–Mo, the film's atom first); contacts within 1.17 times their covalent radii and 0.7 Å of both atoms' shortest: Sn–Mo 13.1 per nm² at 2.76–3.17 Å, Sr–Mo 11.6 per nm² at 3.02–3.90 Å", "structure": {"cell_A": [[4.935, 0.0, 0.0], [0.0, 13.959, 0.0], [0.0, 0.0, 38.4]], "symbols": "Ga Ga Mo Mo Mo Mo Mo Mo Ga Ga Mo Mo Mo Mo Mo Mo Ga Ga Mo Mo Mo Mo Mo Mo Ga Ga Mo Mo Mo Mo Mo Mo Ga Ga Mo Mo Mo Mo Mo Mo Ga Ga Mo Mo Mo Mo Mo Mo Ga Ga Mo Mo Mo Mo Mo Mo Ga Ga Mo Mo Mo Mo Mo Mo Sr Sn Sn Sr Sr Sn Sn Sr Sr Sn Sn Sr Sr Sn Sn Sr Sr Sn Sn Sr Sr Sn Sn Sr", "substrate_atoms": 64, "positions_from_the_learned_potential_A": [[0.01, 13.93, 7.09], [2.47, 3.52, 7.09], [2.47, 6.2, 7.88], [4.93, 4.27, 7.88], [1.24, 1.75, 8.78], [3.71, 1.75, 8.78], [2.47, 4.43, 9.59], [0.0, 6.04, 9.59], [0.0, 3.49, 10.48], [2.47, 0.0, 10.48], [2.47, 2.61, 11.33], [0.0, 0.88, 11.33], [1.23, 5.23, 12.2], [3.7, 5.23, 12.2], [2.47, 0.87, 13.07], [0.0, 2.62, 13.07], [0.0, 0.0, 13.94], [2.47, 3.49, 13.94], [2.47, 6.08, 14.79], [4.93, 4.38, 14.8], [1.23, 1.73, 15.67], [3.69, 1.73, 15.67], [2.47, 4.34, 16.51], [0.01, 6.12, 16.53], [4.93, 3.45, 17.36], [2.44, 0.04, 17.42], [2.46, 2.6, 18.41], [4.91, 0.91, 18.41], [1.25, 5.2, 18.97], [3.72, 5.22, 18.96], [2.38, 0.9, 20.03], [0.02, 2.67, 19.95], [0.01, 6.95, 7.09], [2.47, 10.5, 7.09], [2.47, 13.18, 7.88], [4.93, 11.25, 7.88], [1.24, 8.72, 8.78], [3.71, 8.72, 8.78], [2.47, 11.41, 9.59], [0.0, 13.02, 9.59], [0.0, 10.47, 10.48], [2.47, 6.98, 10.48], [2.47, 9.59, 11.33], [0.0, 7.86, 11.33], [1.23, 12.21, 12.2], [3.7, 12.21, 12.2], [2.47, 7.85, 13.07], [0.0, 9.6, 13.07], [0.0, 6.98, 13.94], [2.47, 10.47, 13.94], [2.47, 13.06, 14.82], [4.93, 11.36, 14.82], [1.24, 8.74, 15.67], [3.71, 8.75, 15.67], [2.46, 11.33, 16.57], [4.92, 13.09, 16.55], [0.01, 10.44, 17.41], [2.48, 7.01, 17.31], [2.49, 9.56, 18.45], [0.02, 7.91, 18.38], [1.19, 12.23, 19.08], [3.68, 12.23, 18.97], [2.55, 7.51, 19.86], [0.17, 9.83, 20.02], [0.25, 6.08, 31.31], [2.72, 8.41, 30.79], [2.72, 6.08, 28.86], [0.25, 8.4, 28.15], [2.72, 5.99, 25.46], [0.23, 8.45, 24.93], [0.11, 6.78, 21.11], [2.67, 8.54, 22.65], [0.25, 10.73, 31.31], [2.72, 13.06, 30.79], [2.72, 10.73, 28.86], [0.25, 13.06, 28.15], [2.71, 10.79, 25.52], [0.26, 13.11, 24.5], [0.24, 10.59, 22.89], [2.76, 12.63, 22.11], [0.25, 1.43, 31.31], [2.72, 3.76, 30.79], [2.72, 1.43, 28.86], [0.25, 3.75, 28.15], [2.73, 1.49, 25.25], [0.24, 3.74, 24.5], [0.27, 1.41, 22.45], [2.63, 4.06, 21.96]], "relaxed_positions_A": [[0.01, 13.93, 7.09], [2.47, 3.52, 7.09], [2.47, 6.2, 7.88], [4.93, 4.27, 7.88], [1.24, 1.75, 8.78], [3.71, 1.75, 8.78], [2.47, 4.43, 9.59], [0.0, 6.04, 9.59], [0.0, 3.49, 10.48], [2.47, 0.0, 10.48], [2.47, 2.61, 11.33], [0.0, 0.88, 11.33], [1.23, 5.23, 12.2], [3.7, 5.23, 12.2], [2.47, 0.87, 13.07], [0.0, 2.62, 13.07], [0.0, 0.0, 13.94], [2.47, 3.49, 13.94], [2.47, 6.09, 14.8], [4.94, 4.37, 14.8], [1.23, 1.73, 15.67], [3.68, 1.73, 15.67], [2.47, 4.34, 16.53], [0.01, 6.12, 16.54], [4.93, 3.43, 17.35], [2.44, 0.05, 17.42], [2.45, 2.65, 18.45], [4.88, 0.87, 18.43], [1.24, 5.21, 18.97], [3.74, 5.23, 18.96], [2.28, 0.9, 20.04], [-0.01, 2.68, 19.95], [0.01, 6.95, 7.09], [2.47, 10.5, 7.09], [2.47, 13.18, 7.88], [4.93, 11.25, 7.88], [1.24, 8.72, 8.78], [3.71, 8.72, 8.78], [2.47, 11.41, 9.59], [0.0, 13.02, 9.59], [0.0, 10.47, 10.48], [2.47, 6.98, 10.48], [2.47, 9.59, 11.33], [0.0, 7.86, 11.33], [1.23, 12.21, 12.2], [3.7, 12.21, 12.2], [2.47, 7.85, 13.07], [0.0, 9.6, 13.07], [0.0, 6.98, 13.94], [2.47, 10.47, 13.94], [2.46, 13.07, 14.83], [4.94, 11.35, 14.83], [1.24, 8.73, 15.68], [3.71, 8.74, 15.68], [2.48, 11.31, 16.59], [4.92, 13.1, 16.57], [0.01, 10.45, 17.42], [2.48, 7.04, 17.35], [2.48, 9.6, 18.54], [0.03, 7.91, 18.37], [1.22, 12.25, 19.07], [3.68, 12.23, 19.03], [2.53, 7.46, 19.93], [0.2, 9.82, 20.03], [0.28, 6.18, 31.39], [2.74, 8.51, 30.87], [2.74, 6.18, 28.94], [0.27, 8.5, 28.23], [2.75, 6.1, 25.49], [0.24, 8.53, 25.03], [0.09, 6.88, 21.1], [2.68, 8.65, 22.7], [0.28, 10.83, 31.39], [2.74, 13.16, 30.87], [2.74, 10.83, 28.94], [0.27, 13.15, 28.23], [2.72, 10.89, 25.57], [0.27, 13.24, 24.57], [0.24, 10.67, 22.99], [2.76, 12.71, 22.21], [0.28, 1.53, 31.39], [2.74, 3.86, 30.87], [2.74, 1.52, 28.94], [0.27, 3.85, 28.23], [2.76, 1.59, 25.29], [0.28, 3.82, 24.58], [0.38, 1.51, 22.51], [2.66, 4.17, 22.03]], "largest_force_eV_per_A": 0.037}, "notes_on_the_results": {"warnings": ["The joined cell has rearranged, moving an atom of Sn in SrSn by 2.0 Å, and another search could end elsewhere.", "The crystals have begun to react or mix, and the values include that. These atoms have lost at least half of their shortest bonds to their own crystal, and are bonded to the other: 1 Sn of SrSn (from Sn to Mo)."]}, "run_times": ["structure search with the learned potential PET-MAD and D3 (88 atoms): 165 s on 16 vCPUs (Intel Xeon).", "r²SCAN+rVV10 relaxation of a slab in our DFT code, 6 runs (64 to 88 atoms): 84 to 346 s each on 16 vCPUs (AMD EPYC, Intel Xeon).", "r²SCAN+rVV10 single point of a slab in our DFT code, 6 runs (64 to 88 atoms): 76 to 214 s each on 16 vCPUs (AMD EPYC, Intel Xeon).", "r²SCAN+rVV10 relaxation of a slab in our DFT code (24 atoms): 97 s on 16 vCPUs (AMD EPYC).", "r²SCAN+rVV10 single point of a slab in our DFT code (24 atoms): 30 s on 16 vCPUs (AMD EPYC)."]}